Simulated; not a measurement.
{"formula": "La2Zn2O5", "space_group": "Pnma", "property": "doping limits", "method": {"name": "r²SCAN supercells of the charged native defects, at one k-point, corrected for their size, and set against HSE06's band edges", "program": "VASP 6.6.1, with our DFT code for the band edges and the permittivity, and pydefect 0.10.1 for the correction", "known_error": "Where two crystals' limits differed by 0.75 eV or more, the one with the lower value had reached the higher measured carrier density in 26 of 26 p-type pairs, mostly against three oxides, and 36 of 47 n-type ones, and in wide gaps the limits can be too hopeful by 0.7 eV or more."}, "notes": ["The limits are from vacancies of La, Zn and O; interstitial La, Zn and O; the antisites O on La, O on Zn, La on O, La on Zn, Zn on O and Zn on La. Net charges are in brackets, with any spin. With its electrons paired, each is taken at its usual charges, or, if it has none, at growing charges of both signs, up to one that is too great for it, and beyond 4 only as far as its ions' full charges lead. Unpaired electrons are tried where one of those states has a level for them. A listed state needn't be the defect's stable one anywhere in the gap, and at a high charge may include carriers that the host traps beside it. The supercell has 144 atoms, and its images lie 11.4 Å apart. There, at one mean-value k-point, away from Γ, VASP relaxed 88 defect structures with PBEsol, and then, with r²SCAN, each defect's best at each charge that it held. A relaxation stops, often at its first step in the second functional, once it is predicted to gain under 4 meV more in the first or 8 meV in the second, and that gain is counted. One that runs out of steps may have up to 50 meV left. The size correction (after Kumagai and Oba) uses a static permittivity of 23 to 27 by axis.", "A limit is the Fermi level at which the first of these native defects costs nothing, and says nothing of whether a dopant dissolves or is shallow.", "The remaining notes are on the crystal's structure and ground state.", "The gap of an oxide of Zn, Cd, In or tetravalent Sn in r²SCAN is often half the real one."], "caution": "Some of these results are doubtful; see the notes after them.", "values": {"host_band_gap_eV": 3.4, "p_type_limit_above_valence_band_eV": 0.04, "n_type_limit_below_conduction_band_eV": 1.1, "growth_for_these_limits": "the best for each doping"}, "structure": {"cell": {"a": 5.545, "b": 15.868, "c": 5.682}, "sites": [["La", "8d", 0.0288, 0.1133, 0.4882], ["Zn", "4a", 0, 0, 0], ["Zn", "4c", 0.0439, 0.25, 0.9487], ["O", "4c", 0.399, 0.25, 0.8775], ["O", "8d", 0.0353, 0.6415, 0.9189], ["O", "8d", 0.2143, 0.5174, 0.2878]], "relaxed_in": "r²SCAN", "starting_structure": "a calculated one from the Alexandria database"}, "ground_state": {"method": "r²SCAN", "program": "our DFT code", "energy_above_hull_meV_per_atom": 52, "magnetic_order": "none"}, "notes_on_the_results": {"notes": ["Aligned by the mean electrostatic potential, HSE06's valence-band top lies 0.85 eV below r²SCAN's, and its conduction-band bottom 0.28 eV above r²SCAN's, whose gap is 2.26 eV with the supercell's settings. The chemical potentials are bounded by the crystal's competing phases, calculated in our DFT code with r²SCAN at 0 K, and by O₂ at 1000 K and 1 bar, with free energies from CODATA and the NIST-JANAF tables. Any lower form of its own formula is ignored. These energies put the crystal 52 meV per atom above its competing phases of other formulas, so it is taken as level with them, which narrows the chemical potentials' range or fixes them. No growth is in equilibrium with so unstable a crystal. Its own atoms' chemical potentials are on average 0.05 eV higher than those that are used, and one element's may be many times that, which could shift a limit either way.", "p-type limit: 0.04 eV, counted from the valence-band top into the gap. With the Fermi level there, the O vacancy (2+) costs nothing. This is with chemical potentials, counted from the elements at 0 K, of −7.56 eV for La, −2.17 eV for Zn and −1.10 eV for O, in equilibrium with O₂ gas at 1000 K and 1 bar, solid La₂O₃ from the Materials Project and solid ZnO from the Materials Project.", "In that growth, with the Fermi level at the valence-band top, the formation energies, in the order in which the donors would pin it, are −0.08 eV for the O vacancy (2+), 0.86 eV for interstitial Zn (2+), 2.24 eV for Zn on O (4+), 4.52 eV for La on O (5+), 2.76 eV for interstitial La (3+), 3.33 eV for Zn on O (3+, spin 1/2), 1.31 eV for La on Zn (+), 5.71 eV for La on O (4+, spin 1/2), 2.01 eV for the O vacancy (+, spin 1/2), 4.07 eV for Zn on O (2+), 7.23 eV for La on O (3+), 9.58 eV for La on O (2+, spin 1/2), 6.48 eV for Zn on O (+, spin 1/2) and 11.23 eV for La on O (+). For a lower form of La on O (5+) there is only a rough estimate from PBEsol, by which it would pin the Fermi level later. Around the O vacancy (2+), its 2 nearest Zn (at first 2.01 to 2.04 Å away) move about 0.05 Å outwards, and its nearest La (at first 2.40 Å away) moves about 0.1 Å outwards.", "n-type limit: 1.10 eV, counted from the conduction-band bottom into the gap. With the Fermi level there, interstitial O (2−) costs nothing. This is with chemical potentials, counted from the elements at 0 K, of −4.30 eV for La, 0.00 eV for Zn and −3.27 eV for O, in equilibrium with elemental Zn, solid La₂O₃ from the Materials Project and solid ZnO from the Materials Project.", "In that growth, with the Fermi level at the conduction-band bottom, the formation energies, in the order in which the acceptors would pin it, are −2.21 eV for interstitial O (2−), −3.00 eV for the La vacancy (3−), −5.01 eV for O on La (5−), −1.78 eV for the Zn vacancy (2−), −3.49 eV for O on Zn (4−), −0.49 eV for Zn on La (−), 0.86 eV for O on La (3−), 1.84 eV for Zn on O (4−), 2.05 eV for Zn on O (3−, spin 1/2), 1.60 eV for O on Zn (2−), 2.31 eV for Zn on O (2−), 6.41 eV for La on O (3−), 6.52 eV for La on O (2−, spin 1/2), 3.86 eV for Zn on O (−, spin 1/2) and 7.18 eV for La on O (−). Interstitial O (2−) has 2 Zn at 2.05 to 2.14 Å and 4 La at 2.44 to 3.00 Å.", "HSE06 often falls short in a gap this wide. DD-RSH-CAM, a hybrid whose exact exchange follows the crystal's screening in r²SCAN, puts the band edges 4.7 eV apart, by our DFT code and without spin–orbit coupling. In oxides that is often 0.5 eV or more too wide. With its edges in place of HSE06's, the same defects would give a p-type limit of 1.06 eV and an n-type limit of 1.41 eV. In our tests on four oxides and nitrides, published n-type limits lay within about 0.2 eV of DD-RSH-CAM's, and three p-type ones between the two hybrids'.", "O on La (+), O on Zn (2+), O on Zn (+), O on La (−) and O on Zn (3−) are left out, since each doesn't hold that charge here, and takes electrons from the valence band or from distant atoms. Whether a defect holds a charge was tested only in PBEsol or r²SCAN, so a state that is left out might be held with the Fermi level between r²SCAN's band edge and HSE06's. The p-type limit lies beyond r²SCAN's own band edge, so such a state could pin the Fermi level sooner. One of the runs for each of O on Zn (2+), O on La (−) and O on La (3−) gave no usable energy, so a cheaper form may have been missed."]}, "run_times": {"this_property": ["Our DFT code, r²SCAN single point (36 atoms, 18 k-points): 64 s on 4 vCPUs (AMD EPYC 7R43).", "Our DFT code, HSE06 single point (36 atoms, 18 k-points): 6.5 min on 16 vCPUs (AMD EPYC).", "Our DFT code, r²SCAN single point with band energies (36 atoms, 36 k-points, bands at 4 k-points): 33 s on 4 vCPUs (Intel Xeon 6975P-C).", "Our DFT code, r²SCAN DFPT Γ-point phonons, permittivity and Born charges with their ground state (36 atoms, 32 k-points, further k-points of its own for the field's response): 10 s on one H100 GPU.", "pydefect, finite-size charge corrections, 114 runs: 2 to 5 s each on 4 vCPUs, summing to 5.2 min.", "Our DFT code, r²SCAN DFPT permittivity and Born charges with their ground state (36 atoms, 32 k-points, further k-points of its own for the field's response): 6 s on one H100 GPU.", "Our DFT code, RPA@r²SCAN dielectric matrix at one q-point with its ground state (36 atoms, 2 k-points, 2,086 empty bands, 150 eV screening cutoff): 1.8 min on 16 vCPUs (AMD EPYC).", "Our DFT code, DD-RSH-CAM single point (36 atoms, 18 k-points): 5.6 min on 16 vCPUs (AMD EPYC).", "Its runs, timed or not, include those on the perfect crystal, and any on an element, but not those behind its hull of competing phases."]}}